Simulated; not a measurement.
{"formula": "La2Ni4AuAs3", "space_group": "P-4m2", "property": "orbital make-up of the electronic states", "method": {"name": "r²SCAN, with Löwdin's projections of the states", "program": "our DFT code", "known_error": "In our tests on 61 crystals, our DFT code and VASP agreed within 0.05 eV on a centre and 1 point on a share nine times in ten, but another choice of orbitals often changes a share by 10 to 60% of itself, and typically moves a centre by 0.1 eV, or by 0.3 for an early metal's d and 0.7 for a metal's p."}, "notes": ["Our DFT code projects the states on free atoms' orbitals, made orthogonal by Löwdin's method, and our own script averages over energy, so counts and shares are approximate.", "A shell's centre is the mean energy of the middle 80% of its filled states, over all its element's atoms, and its marks are the means around their 10% and 90% points. Its count includes its share of the bonds, so a formally empty shell has one too.", "Energies are from the Fermi level, and states are counted down to −12 eV, or −17 for La 5d, As 4s and As 4p. A shell may have gaps between its marks, so its centre is a mean and needn't be a level. Weight in a distant band can pull a mark far out, and the centre too.", "Densities of states are of both spins, and are converged to about 5%, except beside narrow peaks and in dips. Those at the Fermi level are averaged over about 0.1 eV, so beside a steep edge they take in its tail.", "The rest of the states lies in shells that aren't named, such as most elements' outer s, or in no orbital, as between the atoms. Most metals' empty p shells aren't projected on, so their neighbours' counts and shares take in part of that weight.", "The d shell of La is wide enough to take in part of the neighbours' states, so its weight in the filled states and at the Fermi level can be too high.", "The f shell of La is empty in the free atom, so its count is mixed in from other states, and its weight in the filled states and at the Fermi level depends much on the projection.", "These states are calculated without spin–orbit coupling, which would split Au 5d."], "structure": {"cell": {"a": 4.253, "c": 9.603}, "sites": [["La", "2g", 0, 0.5, 0.2409], ["Ni", "1a", 0, 0, 0], ["Ni", "1b", 0.5, 0.5, 0], ["Ni", "2g", 0, 0.5, 0.6302], ["Au", "1c", 0.5, 0.5, 0.5], ["As", "1d", 0, 0, 0.5], ["As", "2g", 0, 0.5, 0.8748]], "relaxed_in": "r²SCAN", "starting_structure": "a calculated one from the Alexandria database"}, "values": {"filled_shells": {"La 5d": {"electrons_per_atom": 2.3, "centre_eV": -2.96, "lower_mark_eV": null, "upper_mark_eV": -0.4}, "La 4f": {"electrons_per_atom": 0.2, "centre_eV": -2.01, "lower_mark_eV": -5.2, "upper_mark_eV": -0.3}, "Ni 3d": {"electrons_per_atom": 8.9, "centre_eV": -1.76, "lower_mark_eV": -3.6, "upper_mark_eV": -0.7}, "Au 5d": {"electrons_per_atom": 9.6, "centre_eV": -5.17, "lower_mark_eV": -6.1, "upper_mark_eV": -2.5}, "As 4s": {"electrons_per_atom": 1.6, "centre_eV": -11.72, "lower_mark_eV": -12.2, "upper_mark_eV": -8.1}, "As 4p": {"electrons_per_atom": 3.8, "centre_eV": -3.95, "lower_mark_eV": -6.0, "upper_mark_eV": -1.1}}, "states_at_the_fermi_level_per_eV_per_atom": 0.48, "mean_states_per_eV_per_atom_in_ranges_from_the_fermi_level": {"−1.5 to 0 eV": 1.13, "−0.3 to 0 eV": 0.69, "0 to 0.3 eV": 0.42, "0 to 1.5 eV": 0.4}, "shares_at_the_fermi_level_percent": {"Ni 3d": 50, "As 4p": 19, "La 5d": 18, "La 4f": 3, "Au 5d": 2, "As 4s": 1, "the rest": 7}, "states_at_the_fermi_level_per_eV_per_atom_of_its_element": {"La 5d": 0.43, "La 4f": 0.081, "Ni 3d": 0.6, "Au 5d": 0.09, "As 4s": 0.02, "As 4p": 0.3}}, "ground_state": {"method": "r²SCAN", "program": "our DFT code", "energy_above_hull_meV_per_atom": 52, "magnetic_order": "none"}, "notes_on_the_results": {"notes": ["Part of La 5d lies far down, among the s bands, which pull its lower mark down to −8.7 eV, so that isn't given as a value.", "Within 1.5 eV of the Fermi level the density of states, per eV and atom and averaged over about 0.1 eV, is highest (2.71) at the lower end of that range. Within 1.5 eV of the Fermi level it is lowest (0.28) at +1.35 eV."]}, "run_times": {"this_property": ["Our DFT code, r²SCAN single point with density of states (10 atoms, 256 k-points, 1,792-point k-mesh for the density of states): 39 s on 16 vCPUs (AMD EPYC)."]}}